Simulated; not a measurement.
{"formula": "Bi2MnPdO6", "space_group": "R3", "property": "dielectric response", "method": {"name": "r²SCAN+U (U = 1.7 eV on Mn) finite displacements for the vibrations and the Born charges, by forces and Berry phases, and HSE06 perturbation theory for the electronic permittivity, at 0 K, in its magnetic order and averaged over that order's domains", "program": "dft", "known_error": "In our tests of this method on magnetic insulators in which HSE06 gave a value, most of them with a U, the electronic permittivity was typically 5% from the measured one (12 crystals, whose mean errors reached 10%), and the static one typically 7% (15, many measured at room temperature, whose mean errors reached 21%)."}, "notes": ["Perturbation theory here doesn't take r²SCAN with spin, so the electronic permittivity is HSE06's, on the same structure.", "r²SCAN can greatly overstate the polar distortion of a salt of Pb or Bi, and the frequencies and the static permittivity may then be well off.", "The indices and the reflectance, at normal incidence, hold well below the gap and above the vibrations, and the polarisability is by Clausius and Mossotti's relation. A single permittivity is a mean over directions, and the single index and the reflectance follow from the mean electronic permittivity. The principal indices are listed lowest first, and the birefringence is their spread.", "Tensors have x along a and y in the plane of a and b, and a Born tensor is that of the atom at its site's listed position, with a row for each direction of the field. An element's sites are numbered in the structure's order.", "The listed frequencies are harmonic, at Γ and transverse, with each degenerate set given once. Stability away from Γ wasn't calculated.", "The static permittivity is for a cell that keeps its shape, so it leaves out any part from a piezoelectric strain.", "The values leave out spin–orbit coupling.", "The remaining notes are on the crystal's structure and ground state.", "In our tests on oxides, the gap in r²SCAN with a U missed measured ones by 0.5 eV on average, and was about as often too wide as too narrow.", "r²SCAN+U can choose the wrong magnetic order, or give one to a crystal that really has none."], "caution": "Some of these results are doubtful; see the notes after them.", "values": {"static_permittivity": 40.8, "electronic_permittivity": 10.7, "ionic_permittivity": 30.2, "refractive_index": 3.27, "principal_refractive_indices": [3.196, 3.304, 3.304], "birefringence": 0.108, "reflectance_below_the_gap": 0.282, "electronic_polarisability_Å3_per_formula_unit": 23.5, "static_permittivity_tensor": [[47.5, 0, 0], [0, 47.5, 0], [0, 0, 27.6]], "electronic_permittivity_tensor": [[10.9, 0, 0], [0, 10.9, 0], [0, 0, 10.2]], "born_charges_e": [{"site": "Bi1", "mean": 4.54, "tensor": [[5.22, 0.43, 0], [-0.43, 5.22, 0], [0, 0, 3.19]]}, {"site": "Bi2", "mean": 4.7, "tensor": [[4.35, -0.02, 0], [0.02, 4.35, 0], [0, 0, 5.39]]}, {"site": "Mn", "mean": 2.79, "tensor": [[2.83, 0.7, 0], [-0.7, 2.83, 0], [0, 0, 2.71]]}, {"site": "Pd", "mean": 2.79, "tensor": [[2.83, 0.89, 0], [-0.89, 2.83, 0], [0, 0, 2.71]]}, {"site": "O1", "mean": -2.54, "tensor": [[-2.41, -0.16, 0.62], [0.55, -3.13, 0.17], [1.32, -0.61, -2.07]]}, {"site": "O2", "mean": -2.4, "tensor": [[-2.93, -0.67, -0.02], [-0.03, -1.68, 0.76], [0.01, -0.03, -2.6]]}], "infrared_active_frequencies_cm-1": [75, 108, 130, 144, 235, 241, 250, 255, 284, 293, 340, 357, 361, 444, 451, 468, 528, 534], "permittivity_that_each_adds": [12.7, 0.0, 6.46, 3.29, 0.55, 0.1, 1.0, 1.64, 0.18, 0.03, 2.01, 0.82, 0.14, 0.01, 0.2, 0.01, 0.37, 0.67], "other_optical_frequencies_cm-1": [], "highest_polar_longitudinal_frequency_cm-1": 571}, "structure": {"cell": {"a": 5.662, "c": 13.944}, "sites": [["Bi", "3a", 0, 0, 0], ["Bi", "3a", 0, 0, 0.496], ["Mn", "3a", 0, 0, 0.2206], ["Pd", "3a", 0, 0, 0.7131], ["O", "9b", 0.0994, 0.3532, 0.7863], ["O", "9b", 0.1031, 0.7436, 0.2876]], "relaxed_in": "r²SCAN+U (U = 1.7 eV on Mn)", "starting_structure": "a calculated one from the Alexandria database"}, "ground_state": {"method": "r²SCAN+U", "program": "dft", "energy_above_hull_meV_per_atom": 108, "magnetic_order": "antiferromagnetic"}, "notes_on_the_results": {"notes": ["Of the 30.2 that the ions add to the mean permittivity, 12.7 comes from the vibration at 75 cm⁻¹ (kinetic energy 79% Bi and 12% O), 6.46 from that at 130 cm⁻¹ (54% Bi, 19% O and 18% Pd) and 3.29 from that at 144 cm⁻¹ (34% Bi, 28% O, 26% Pd and 12% Mn). The polar vibrations' mean frequency, weighted by what each adds and taken over inverse squares, is 102 cm⁻¹.", "The lowest optical vibration's kinetic energy is 79% Bi and 12% O, and the highest one's 89% O.", "Where the gap without exact exchange is narrow or closed, as it is here, HSE06's electronic permittivity can be far off.", "For comparison, the crystal was relaxed again and calculated wholly in PBEsol, with a U of 3.9 eV on Mn. Its volume there is 0.7% smaller. Its gap on the k-mesh is then 0.77 eV. That gives a mean electronic permittivity of 11.65 and a static one of 37.1, with the lowest vibration at 83 cm⁻¹. That relaxation, and any run in PBEsol with phonons or Berry phases, count in this record's times, but not in its values."]}, "run_times": {"this_property": ["r²SCAN+U finite-difference Γ-point phonons with their ground state (20 atoms, 168 k-points, spin-polarised): 60 min on 16 vCPUs (Intel Xeon).", "r²SCAN+U single point with Berry-phase polarisation, 61 runs (20 atoms, 196 k-points, spin-polarised): 31 s to 2.3 min each on 16 vCPUs, summing to 87 min.", "HSE06 single point (20 atoms, 32 k-points, spin-polarised): 2.1 min on 16 vCPUs (Intel Xeon).", "HSE06 DFPT permittivity and Born charges with their ground state (20 atoms, 32 k-points, further k-points of its own for the field's response, spin-polarised): 19 min on 32 vCPUs (AMD EPYC).", "PBEsol+U single point (20 atoms, 32 k-points, spin-polarised): 31 s on 4 vCPUs (Intel Xeon).", "PBEsol+U single point, 2 runs (20 atoms, spin-polarised): 26 s (168 k-points) and 47 s (192 k-points) on 16 vCPUs (Intel Xeon).", "PBEsol+U relaxation (20 atoms, 75 k-points, spin-polarised, 6 steps): 39 s on 16 vCPUs (Intel Xeon).", "PBEsol+U single point with band energies, 2 runs (20 atoms, 168 k-points, spin-polarised): 22 s (bands at 65 k-points) and 2.0 min (bands at 286 k-points) on 16 vCPUs.", "PBEsol+U DFPT Γ-point phonons, permittivity and Born charges with their ground state (20 atoms, 168 k-points, further k-points of its own for the field's response, spin-polarised): 14 min on 16 vCPUs (Intel Xeon).", "Together these used 55 vCPU-hours."]}}